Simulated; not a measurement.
{"formula": "C8H24O4P2S", "space_group": "P4_2/nmc", "property": "orbital make-up of the electronic states", "method": {"name": "r²SCAN+rVV10, with Löwdin's projections of the states", "program": "our DFT code", "known_error": "In our tests on 61 crystals, our DFT code and VASP agreed within 0.05 eV on a centre and 1 point on a share nine times in ten, but another choice of orbitals often changes a share by 10 to 60% of itself, and typically moves a centre by 0.1 eV, or by 0.3 for an early metal's d and 0.7 for a metal's p."}, "notes": ["Our DFT code projects the states on free atoms' orbitals, made orthogonal by Löwdin's method, and our own script averages over energy, so counts and shares are approximate.", "A shell's centre is the mean energy of the middle 80% of its filled states, over all its element's atoms, and its marks are the means around their 10% and 90% points. Its count includes its share of the bonds, so a formally empty shell has one too.", "What a shell has below the lowest energy that is counted, as in the 2s bands of N, O and F, is left out, so its count can be short.", "Energies are from the valence-band top, and states are counted down to −12 eV. A shell may have gaps between its marks, so its centre is a mean and needn't be a level. Weight in a distant band can pull a mark far out, and the centre too.", "The shares of the highest filled and the lowest empty state are means over any states that are degenerate with them. Those within 0.3 eV can differ, since a flatter band nearby can outweigh that state.", "The rest of the states lies in shells that aren't named, such as most elements' outer s, or in no orbital, as between the atoms.", "The remaining notes are on the crystal's structure and ground state.", "In a crystal of molecules, the gap in r²SCAN+rVV10 was typically 35 to 45% narrower than by G₀W₀ in our tests."], "structure": {"origin_choice": 2, "cell": {"a": 7.274, "c": 12.026}, "sites": [["C", "8g", 0.25, 0.0579, 0.501], ["C", "8g", 0.25, 0.0483, 0.8233], ["H", "8g", 0.25, 0.0922, 0.7369], ["H", "8g", 0.25, 0.5718, 0.4553], ["H", "16h", 0.0312, 0.6264, 0.6605], ["H", "16h", 0.0731, 0.1277, 0.0532], ["P", "4d", 0.25, 0.25, 0.409], ["O", "8g", 0.25, 0.5824, 0.1784], ["S", "2a", 0.75, 0.25, 0.75]], "relaxed_in": "r²SCAN+rVV10", "starting_structure": "a measured one from the Crystallography Open Database"}, "values": {"filled_shells": {"C 2p": {"electrons_per_atom": 3.5, "centre_eV": -5.45, "lower_mark_eV": -7.4, "upper_mark_eV": -3.8}, "H 1s": {"electrons_per_atom": 0.6, "centre_eV": -5.68, "lower_mark_eV": -7.7, "upper_mark_eV": -4.0}, "P 3p": {"electrons_per_atom": 1.8, "centre_eV": -5.13, "lower_mark_eV": -6.9, "upper_mark_eV": -3.7}, "O 2p": {"electrons_per_atom": 5.0, "centre_eV": -2.16, "lower_mark_eV": -6.0, "upper_mark_eV": 0.0}, "S 3p": {"electrons_per_atom": 1.2, "centre_eV": -5.4, "lower_mark_eV": -6.1, "upper_mark_eV": -3.6}}, "shares_within_0.3_eV_of_the_valence_band_top_percent": {"O 2p": 98, "C 2p": 1, "the rest": 1}, "shares_within_0.3_eV_of_the_conduction_band_bottom_percent": {"P 3p": 31, "H 1s": 24, "C 2p": 16, "O 2p": 1, "the rest": 29}, "shares_of_the_highest_filled_state_percent": {"O 2p": 98, "C 2p": 1, "the rest": 1}, "shares_of_the_lowest_empty_state_percent": {"P 3p": 31, "H 1s": 25, "C 2p": 17, "O 2p": 1, "the rest": 26}}, "ground_state": {"method": "r²SCAN+rVV10", "program": "our DFT code", "energy_above_hull_meV_per_atom": 119, "magnetic_order": "none"}, "notes_on_the_results": {"notes": ["The remaining notes are on the crystal's structure and ground state.", "Its volume ends 6% smaller than in the measured structure from which it began. The calculation leaves out thermal and zero-point expansion."]}, "run_times": {"this_property": ["Our DFT code, r²SCAN+rVV10 single point with density of states (78 atoms, 48 k-points, 320-point k-mesh for the density of states): 68 s on 16 vCPUs (Intel Xeon)."]}}